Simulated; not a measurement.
{"material": "amorphous C₅₀H₅₀ at 2.273 g/cm³", "nominal_atomic_percent": {"C": 50.0, "H": 50.0}, "how_its_cells_were_made": "Learned potentials (NEPs) cooled 6 melts of about 152 atoms (starting temperature 4000 K) at 8.8 K/ps, at the stated density. Of several coolings of each, the amorphous one of lowest energy was annealed by the learned potential PET-MAD. The amorphous ones were 6 from NEP89. VASP, in r²SCAN+rVV10 without spin, then relaxed each glass's atoms at 0 K. Springs hindered gas molecules from forming while it was hot. The density is an input. So fast a quench leaves far more dangling bonds than a real film has, and the composition may really crystallise or unmix.", "cell": "Number 6 of 6. One cell's values scatter about the glass's.", "atoms_in_the_cell": {"C": 76, "H": 76}, "structure": {"method": "A learned potential's quench, last relaxed in r²SCAN+rVV10 by our DFT code.", "cubic_cell_side_angstrom": 8.975, "positions_angstrom": {"C": [[0.64, 8.4, 0.9], [4.3, 2.37, 4.4], [2.42, 7.92, 4.28], [3.66, 4.37, 2.26], [0.94, 2.85, 3.39], [1.01, 1.11, 8.23], [6.06, 7.71, 3.0], [2.64, 5.07, 3.08], [6.65, 5.22, 4.56], [5.0, 8.16, 7.89], [8.67, 8.12, 5.18], [2.82, 7.87, 1.24], [8.21, 6.15, 1.65], [8.19, 8.57, 1.28], [6.76, 5.79, 6.9], [0.49, 5.94, 6.23], [8.51, 6.63, 5.34], [5.76, 3.27, 2.47], [6.25, 0.95, 0.47], [6.69, 8.86, 3.25], [1.34, 3.63, 6.56], [5.22, 5.17, 4.14], [0.76, 1.23, 5.57], [7.82, 4.77, 1.2], [8.92, 2.19, 8.11], [4.67, 2.32, 2.93], [1.25, 5.17, 2.58], [5.47, 2.22, 5.33], [2.53, 5.66, 7.41], [4.03, 7.31, 1.83], [4.6, 8.29, 6.48], [4.77, 6.41, 0.97], [5.77, 3.27, 0.9], [0.55, 4.55, 5.69], [1.36, 0.74, 0.66], [1.76, 2.32, 5.97], [1.89, 6.48, 6.25], [3.89, 1.21, 0.17], [8.08, 2.02, 0.35], [5.74, 5.61, 1.72], [6.38, 4.7, 0.74], [2.69, 4.31, 6.78], [6.62, 2.49, 7.52], [7.15, 2.98, 2.9], [5.11, 4.66, 2.73], [1.49, 3.87, 8.95], [7.88, 0.26, 7.73], [8.94, 8.23, 3.68], [3.62, 2.91, 2.0], [1.44, 7.63, 1.91], [4.59, 7.75, 2.96], [0.66, 7.78, 8.49], [3.16, 8.73, 6.52], [7.64, 0.54, 0.26], [0.76, 8.76, 6.08], [5.04, 0.24, 0.02], [1.85, 5.31, 8.73], [7.85, 1.66, 7.14], [3.75, 8.55, 3.86], [0.55, 3.51, 7.85], [2.81, 0.47, 1.01], [1.38, 8.37, 3.27], [0.7, 6.29, 2.08], [5.32, 2.19, 6.82], [8.31, 1.73, 5.73], [7.05, 6.28, 5.53], [0.35, 8.87, 7.56], [7.51, 7.26, 1.05], [0.42, 4.02, 2.76], [8.06, 0.07, 2.77], [8.13, 3.93, 2.34], [5.38, 5.22, 6.93], [6.6, 2.35, 0.08], [2.07, 7.99, 5.82], [4.26, 2.72, 0.66], [6.72, 6.68, 2.17]], "H": [[4.77, 6.15, 4.22], [2.63, 2.51, 2.04], [6.36, 5.09, 8.73], [8.9, 7.0, 8.41], [3.79, 3.29, 4.59], [1.91, 1.41, 7.75], [8.78, 6.19, 4.39], [2.58, 2.02, 6.59], [4.58, 2.88, 7.16], [5.27, 8.93, 5.92], [4.65, 4.57, 4.8], [8.74, 4.24, 7.81], [8.66, 7.25, 3.36], [3.29, 3.67, 7.41], [7.3, 2.0, 2.52], [8.52, 2.35, 1.26], [6.16, 3.01, 5.1], [2.27, 2.6, 5.09], [0.11, 5.92, 7.24], [7.71, 8.54, 5.39], [3.05, 6.06, 3.1], [4.26, 7.47, 8.22], [0.94, 1.09, 4.53], [4.93, 8.58, 0.88], [0.9, 5.78, 8.85], [2.78, 7.43, 0.26], [7.67, 1.21, 5.04], [3.22, 4.37, 5.83], [6.0, 1.32, 5.07], [2.42, 5.69, 0.57], [6.98, 6.55, 7.63], [4.89, 1.31, 2.63], [7.31, 2.9, 3.95], [6.15, 0.71, 3.66], [2.39, 5.99, 5.43], [6.13, 1.01, 1.54], [2.5, 6.87, 4.13], [4.14, 5.84, 0.32], [3.47, 1.41, 8.17], [3.47, 0.47, 3.33], [2.63, 4.71, 4.1], [2.94, 0.85, 2.0], [8.4, 1.08, 2.82], [3.83, 3.39, 8.91], [4.99, 1.22, 7.12], [4.69, 5.86, 6.41], [5.94, 7.65, 7.94], [8.23, 2.77, 5.45], [1.61, 7.39, 8.23], [2.3, 3.16, 8.92], [8.51, 4.22, 5.57], [0.3, 2.62, 4.2], [4.35, 8.9, 4.66], [1.96, 2.96, 3.7], [0.95, 4.64, 4.7], [8.47, 4.47, 0.39], [7.28, 5.29, 3.7], [3.49, 6.1, 7.65], [7.47, 5.0, 7.12], [3.54, 4.79, 1.29], [7.12, 7.15, 0.06], [6.9, 3.51, 7.28], [0.91, 2.01, 2.72], [1.05, 3.74, 0.95], [6.93, 4.28, 5.02], [6.47, 7.17, 5.32], [3.14, 0.75, 6.12], [1.58, 0.44, 3.06], [5.4, 6.94, 0.31], [7.2, 8.53, 7.27], [4.69, 7.33, 5.99], [5.39, 4.3, 6.39], [3.57, 1.61, 4.59], [4.97, 5.0, 7.9], [2.87, 8.79, 7.55], [1.02, 1.52, 1.32]]}}, "density": {"method": "It's an input.", "g_per_cm3": 2.27}, "pressure": {"method": "The static pressure at that density, in r²SCAN+rVV10 by our DFT code.", "known_error": "It was within 1.5 GPa of VASP's in 19 films. It depends on the quench, and isn't a prediction of a deposited film's stress.", "caution": "Some of these results are doubtful; see the notes after them.", "gpa": 28.7, "notes_on_the_results": {"caution": ["At this density the quenched network is strongly compressed, so the values below aren't those of a film that is free of stress."]}}, "thermal_conductivity": {"method": "Calculated by the harmonic theory of Allen and Feldman, in r²SCAN+rVV10 without spin, by our plane-wave PAW DFT code. That relaxed the cell's atoms again at its volume, to 0.003 eV/Å, and found its force constants by perturbation theory, at 500 eV and the k-point (¼, ¼, ¼). They were interpolated to 4×4×4 wavevectors, with the long-ranged forces of the Born charges. A mode's diffusivity sums its couplings to the others by the heat flux, and we gave that sum's delta function a Gaussian's standard deviation of 2.6 meV, which is four spacings of the lower half of the modes. The modes have Bose–Einstein statistics, and the structure is frozen at every temperature. Anharmonicity, the long free paths of sound waves, any electrons' heat and a film's interfaces are left out.", "known_error": "It failed its check, and can read far too low. For 17 films of silicon nitride, silicon and carbon at room temperature, it gave a median 0.7 of the measured value, and 0.4 to 1.0 for eight in ten. It told them apart no better than one constant does. Hydrogenated silicon came out at a third of the measured value, and a bulk diamond-like carbon at under a tenth. Three carbon films read 0.8 to 1.5 at room temperature, and 0.4 to 0.9 at 100 K.", "cautions": ["Some of these results are doubtful; see the notes after them."], "at_300_k_w_per_m_k": 1.38, "along_x_y_and_z_at_300_k_w_per_m_k": [1.49, 1.41, 1.23], "by_temperature_w_per_m_k": {"100 K": 0.413, "150 K": 0.705, "200 K": 0.964, "250 K": 1.19, "300 K": 1.38, "400 K": 1.68, "500 K": 1.91, "600 K": 2.07}, "notes_on_the_results": {"cautions": ["In this cell, halving or doubling the Gaussian changes the value at 300 K by 11%.", "In this cell, halving or doubling the Gaussian changes the value at 100 K by 32%."]}}, "dielectric_response": {"method": "Perturbation theory in r²SCAN+rVV10 by our DFT code, on a shifted 2×2×2 mesh, with the ions' part from the harmonic modes at Γ. One soft mode can dominate that part in a cell.", "known_error": "These weren't checked against measurements, and defect levels in a quenched cell's gap can inflate them. In 16 cells the electronic constant was a median 7% above that of a method in VASP, and the static one 11%.", "electronic_dielectric_constant": 4.44, "static_dielectric_constant": 4.54, "mean_born_charges_e": {"C": -0.03, "H": 0.03}}, "run_times": ["r²SCAN+rVV10 relaxation, perturbation theory with a field and Allen–Feldman sums in our DFT code (152 atoms): 571 s on 16 vCPUs (AMD EPYC)."]}